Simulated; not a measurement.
{"formula": "Hf5Te4", "space_group": "I4/m", "property": "dilute substitutional solute", "of": {"solute": "Ga"}, "method": {"name": "r²SCAN supercell, relaxed in a fixed cell and corrected for its strain", "program": "dft", "known_error": "In pure non-magnetic metals, plain r²SCAN missed 22 measured heats of solution by 0.13 eV on average and up to 0.5, 32 changes of volume by 0.6 Å³ and up to 3.8, with transition metals' the worst, and 18 bindings with a vacancy by 0.07 eV and up to 0.2, and all three heats at saturation were 0.3 to 0.7 eV too high; no compound was checked."}, "notes": ["One atom of Ga took the place of one of Te or Hf in a supercell of 54 atoms that repeats every 10.7 Å, and the atoms were relaxed in the fixed cell. Each of three unlike sites was calculated.", "An element's sites are numbered in the order in which the structure lists them.", "The values leave out spin–orbit coupling."], "values": {"replaces": "Te", "heat_of_solution_from_its_element_eV": 0.32, "chemical_potential_of_the_replaced_atom_for_that_heat_from_its_element_eV": -1.36, "heat_of_solution_at_saturation_eV": 1.39, "change_of_volume_Å3_per_solute_atom": -2.5}, "structure": {"cell": {"a": 10.708, "c": 3.802}, "sites": [["Hf", "2a", 0, 0, 0], ["Hf", "8h", 0.3106, 0.3691, 0], ["Te", "8h", 0.0524, 0.2836, 0]], "relaxed_in": "r²SCAN", "starting_structure": "a calculated one from the Materials Project"}, "ground_state": {"method": "r²SCAN", "program": "dft", "energy_above_hull_meV_per_atom": 27, "magnetic_order": "none"}, "notes_on_the_results": {"notes": ["Its heat of solution on Te is 0.32 eV, counted from α-Ga (space group Cmce). By these energies the host lies above a mixture of other phases, and so can't grow in equilibrium. The conditions that those would set stand in for its growth, with a chemical potential, counted from the element at 0 K, of −1.36 eV for Te. The heat would be 0.54 eV on Hf1 and 1.34 eV on Hf2. At saturation the heat on Te is 1.39 eV, with chemical potentials, counted from the elements at 0 K, of −1.07 eV for Ga and −1.36 eV for Te, in equilibrium with solid Hf₃Te₂ from the Materials Project, solid HfTe₂ from the Materials Project and solid Hf₂GaTe (structure by analogy). That heat depends on how stable solid Hf₂GaTe really is, for which only a predicted structure was used. The higher the heat at saturation, the less dissolves. The host lies 27 meV per atom above its competing phases of other formulas, and is taken as level with them for the chemical potentials, which is a convention: setting them by the host and some of those phases could move a heat by many times that much.", "With the Ga on Te, relaxing moves the nearest atoms: 6 Hf by 0.04 Å inwards on average. The Ga ends 0.23 Å off the site, and as nearest neighbours has 6 Hf at 2.71 to 2.89 Å. By the cell's stress and the host's bulk modulus, each atom of Ga would shrink the crystal by 2.5 Å³, or 10% of a mean atom's volume. This state has no moments, and no run started with one on the solute.", "On Hf1 the Ga would change the volume by −5.0 Å³, and has 8 Hf at 2.93 Å and 4 Te at 3.39 Å. On Hf2 it would change the volume by +2.0 Å³, and has 5 Te at 2.82 to 3.28 Å and 5 Hf at 2.97 to 3.23 Å.", "No site between the atoms was calculated. Each cell was relaxed again after the Ga had been pushed 0.3 Å off its place, so that no symmetry could hold it. That gained no more than 0.02 eV. A lower form may still have been missed. Zero-point motion and the entropy of vibrations are left out."]}, "run_times": {"this_property": ["Choice of a supercell: 3 s on 16 vCPUs (AMD EPYC).", "r²SCAN single point (9 atoms, 648 k-points): 7 s on 16 vCPUs (AMD EPYC).", "r²SCAN single point, 5 runs: from 13 s (9 atoms, 648 k-points) to 4.5 min (54 atoms, 108 k-points) on 16 vCPUs (AMD EPYC), summing to 10 min.", "r²SCAN relaxation in a fixed cell, 9 runs (54 atoms, 3×3×3 k-mesh): from 41 s (5 steps) to 4.5 min (7 steps) on 16 vCPUs (AMD EPYC), summing to 23 min.", "Together these used 8.8 vCPU-hours.", "Its runs, timed or not, include those on the perfect crystal, but not any shared ones behind its elements' energies and its competing phases."]}}